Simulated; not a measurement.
{"material": "R-3c AlF₃(11-20) on Fm-3m Ag(110)", "what": "A dielectric film's permittivity, and the inverse capacitance of its ideal interface, calculated in r²SCAN+rVV10", "check_against_measurements": "The interface capacitance from this method failed its check against measurements, so it is only an ideal, abrupt interface's and shouldn't be taken for a real device's. On six measured capacitors it did worse than guessing, being about 60 m²/F too low for two of amorphous Al₂O₃, for which sapphire stood in, and from 7 too low to 9 too high for the others. The permittivities were far better than guessing, but also missed the bars that were set beforehand: the static one through a few crystals with soft modes, and the electronic one narrowly.", "cell": {"method": "Both lattices are from r²SCAN+rVV10 in VASP, and the electrode is strained to fit the film. This is the pair's smallest fit, whose faces needn't be those that would grow. The learned potential PET-MAD, with D3's dispersion, relaxed 32 placings and chose the endings and how the two lie. r²SCAN+rVV10 in our DFT code then relaxed the stack to 0.01 eV/Å, within any symmetry that it nearly had, and with the electrode's last 3 Å held where that potential left it. The DFT runs have no spin. It wasn't searched for unstable modes, and nothing tests whether the two would react.", "film": {"bulk_lattice_lengths_A": [4.795, 4.795, 12.48], "atoms": 72, "thickness_between_outer_atoms_A": 21.6, "plane_at_the_interface_before_relaxing": "3 F"}, "electrode": {"bulk_lattice_lengths_A": [4.083, 4.083, 4.083], "atoms": 21, "thickness_between_outer_atoms_A": 8.7, "plane_at_the_interface_before_relaxing": "3 Ag", "strain_in_the_plane": "+1.9% and −4.1%"}, "shortest_distance_across": "2.70 Å, from the electrode's Ag to the film's F"}, "definitions": "The permittivity is along the film's normal. For a film of thickness t, 1/C per area is t/(ε ε₀) plus this one interface's inverse capacitance, and a capacitor's other interface adds its own. t counts from where the film would begin if all its atoms had the density of its middle, and each Å by which that plane is moved into the film adds 11.29/ε m²/F. A negative value only means that the film acts thinner than t. The added oxide thickness is the same quantity in Å of SiO₂. The electrode's imperfect screening is included. A small part of that, the Fermi level's rise within its bands, was worked out from its levels outside the program. Here t counts from 2.31 Å above the electrode's highest atom. Our DFT code's own output counts t from the input's dielectric_boundary, midway between the two sides, and lacks that small part, so it prints another value.", "with_relaxed_ions": {"method": "r²SCAN+rVV10, on 5×4 k-points with 0.15 eV of Gaussian smearing. A charged sheet over the film draws in 3×10¹² electrons per cm², and the values come from a straight line through the potential's change in the film. The ions relax in its field, at 0 K, with the film free along its normal and in shear but clamped in its plane. In a first attempt the gate moved an atom by 0.83 Å, so the stack was relaxed more tightly beforehand. That moved atoms up to 0.45 Å from the structure below, and for these values t counts from 2.27 Å above the highest atom under the film.", "program": "Our DFT code (PAW, 500 eV)", "known_error": "The permittivity was a median of 4% from measurements at room temperature, on 39 crystals, but four of the five measured above 30 came out 18 to 110% too high. The inverse capacitance failed its check, and in trials on about 40 stacks a thicker film, a tighter relaxation or an electrode's finer k-mesh moved it by up to 0.8 m²/F, but for one that then fell into another structure.", "warnings": ["Some of these results are doubtful; see the notes after them."], "why_null": "The gate moved an atom by 0.39 Å, which is no longer a linear response.", "errors_from_the_lines_bend_and_any_leak_alone": {"permittivity": 0.1, "inverse_capacitance_m2_per_F": 0.7}, "static_permittivity": null, "inverse_interface_capacitance_m2_per_F": null, "added_oxide_thickness_A": null, "notes_on_the_results": {"warnings": ["The gate stack's results may be inaccurate because the permittivity varies by 2.4% near the middle of the film. Use a thicker film of one material.", "The structure below isn't a minimum, as a tighter relaxation moved atoms by up to 0.45 Å. The frozen values are from before that and the relaxed ones from after, so they differ by more than the ions' response."]}}, "with_frozen_ions": {"method": "r²SCAN+rVV10, on 5×4 k-points with 0.15 eV of Gaussian smearing. A charged sheet over the film draws in 3×10¹² electrons per cm², and the values come from a straight line through the potential's change in the film. The ions are frozen.", "program": "Our DFT code (PAW, 500 eV)", "known_error": "The permittivity was 5% too high on average, against 36 measured crystals. This inverse capacitance wasn't compared with measurements. A k-mesh twice as fine moved it by up to 0.3 m²/F on ten electrodes. VASP repeated it within 0.5 on five of the six stacks that had a value in both codes.", "warnings": ["Some of these results are doubtful; see the notes after them."], "errors_from_the_lines_bend_and_any_leak_alone": {"permittivity": 0.01, "inverse_capacitance_m2_per_F": 0.5}, "electronic_permittivity": 2.0, "inverse_interface_capacitance_m2_per_F": 1.0, "added_oxide_thickness_A": 0.4, "notes_on_the_results": {"warnings": ["The gate stack's results may be far off because 0.6% of the carriers leaked into the film. Try fewer carriers or a smaller smearing width. If the film atoms closest to the channel are conducting, move dielectric_boundary past them.", "The structure below isn't a minimum, as a tighter relaxation moved atoms by up to 0.45 Å. The frozen values are from before that and the relaxed ones from after, so they differ by more than the ions' response."]}}, "bulk_crystal": {"method": "The dielectric response of the film's bulk crystal in r²SCAN+rVV10, along the film's normal, at 0 K and in a fixed cell", "program": "our DFT code", "known_error": "Against measurements, the electronic value was 5% too high on average (41 crystals). The static one was a median of 5% off (43), but up to 60% too high where a mode is soft, and over three times too high in rutile.", "pressure_at_this_lattice_GPa": 0.3, "static_permittivity": 4.74, "electronic_permittivity": 1.98}, "structure": {"about": "As relaxed above. The first 72 atoms are the film's.", "cell_in_the_plane_A": [[4.997, 0.0], [0.395, 6.914]], "symbols": "F F F Al Al F F F F F F Al Al F F F F F F Al Al F F F F F F Al Al F F F F F F Al Al F F F F F F Al Al F F F F F F Al Al F F F F F F Al Al F F F F F F Al Al F F F Ag Ag Ag Ag Ag Ag Ag Ag Ag Ag Ag Ag Ag Ag Ag Ag Ag Ag Ag Ag Ag", "positions_A": "1.26 6.38 38.64; 4.33 3.97 38.66; 0.09 1.72 37.77; 5.13 3.46 37.31; 0.45 6.89 37.31; 0.29 5.18 36.68; 3.47 0.28 36.52; 1.71 3.15 36.52; 4.14 3.07 35.91; 1.04 0.37 35.90; 2.79 5.18 35.45; 2.92 6.90 34.99; 2.66 3.45 34.99; 2.59 1.72 34.52; 1.16 3.78 34.06; 4.41 6.57 34.06; 1.91 6.56 33.53; 3.67 3.79 33.53; 5.09 1.72 33.08; 5.17 3.45 32.60; 5.01 -0.01 32.60; 5.29 5.18 32.12; 3.51 0.34 31.64; 1.67 3.10 31.65; 4.17 3.09 31.14; 1.01 0.34 31.14; 2.79 5.18 30.68; 2.50 -0.01 30.20; 2.68 3.45 30.20; 2.59 1.72 29.71; 1.20 3.80 29.24; 4.37 6.55 29.24; 1.88 6.55 28.75; 3.70 3.80 28.75; 5.09 1.72 28.28; 5.19 3.45 27.80; 4.99 -0.01 27.79; 5.29 5.18 27.31; 3.50 0.34 26.84; 1.68 3.09 26.84; 4.18 3.09 26.35; 1.00 0.34 26.35; 2.79 5.18 25.88; 2.49 -0.01 25.39; 2.69 3.45 25.39; 2.59 1.72 24.90; 1.21 3.80 24.45; 4.37 6.55 24.45; 1.86 6.56 23.95; 3.71 3.79 23.95; 5.09 1.72 23.47; 5.21 3.45 22.99; 4.97 -0.01 22.99; 5.29 5.18 22.51; 3.47 0.34 22.06; 1.71 3.10 22.06; 4.21 3.11 21.53; 0.97 0.33 21.53; 2.79 5.18 21.07; 2.46 0.00 20.60; 2.72 3.44 20.60; 2.59 1.72 20.14; 1.23 3.83 19.70; 4.34 6.52 19.70; 1.90 6.60 19.07; 3.67 3.75 19.07; 0.09 1.72 18.89; 0.26 3.44 18.29; 4.92 0.00 18.29; 0.29 5.18 17.79; 3.95 0.51 17.05; 1.23 2.92 17.05; 3.68 6.34 6.00; 1.19 6.34 7.38; 3.69 6.34 8.88; 1.19 6.34 10.34; 3.69 6.34 11.81; 1.18 6.34 13.31; 3.66 6.33 14.68; 5.08 1.73 6.00; 2.59 1.73 7.38; 5.09 1.73 8.88; 2.59 1.73 10.34; 5.09 1.73 11.81; 2.59 1.73 13.30; 5.09 1.73 14.66; 1.89 4.03 6.00; 4.38 4.03 7.38; 1.89 4.03 8.88; 4.39 4.03 10.34; 1.89 4.04 11.81; 4.39 4.04 13.31; 1.92 4.05 14.68"}, "run_times": ["structure search with the learned potential PET-MAD and D3 (93 atoms): 252 s on 16 vCPUs (AMD EPYC).", "r²SCAN+rVV10 relaxation of the stack in our DFT code (93 atoms): 363 s on 16 vCPUs (AMD EPYC).", "r²SCAN+rVV10 gating of the stack with frozen ions in our DFT code (93 atoms): 364 s on 16 vCPUs (AMD EPYC).", "r²SCAN+rVV10 gating of the stack with relaxed ions in our DFT code, 2 runs (93 atoms): 1,893 to 2,017 s each on 32 vCPUs (AMD EPYC).", "r²SCAN+rVV10 dielectric response of the bulk crystal in our DFT code (8 atoms): 24 s on 16 vCPUs (AMD EPYC)."]}